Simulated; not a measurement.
{"formula": "CsEuAg2Te4", "space_group": "P4mm", "property": "electric field gradients and quadrupole couplings", "method": {"name": "r²SCAN+rVV10", "program": "dft", "known_error": "In our tests on 74 crystals, none a known magnet or with a U, 83 quadrupole couplings lay typically 10% from the measured ones, but small ones can be far off, and in four salts with nearly degenerate d orbitals Fe's Mössbauer splittings were mostly 1.6 to 3 times too large."}, "notes": ["The gradients are for atoms at rest. Vzz is the tensor's principal value of largest size. A coupling is the size of eQVzz/h, for the isotope's tabulated quadrupole moment Q (Stone, IAEA, INDC(NDS)-0833, 2021). A site's number counts its element's sites in the structure's order.", "Spin–orbit coupling is left out, which can move the gradients at and beside Eu and Te. In our tests it moved some heavy elements' by next to nothing, and Bi's in Bi₂Se₃ by over half.", "We haven't compared a gradient at Eu with measurement, so the known error doesn't cover it.", "The gradients are those of the magnetic state, whose order, uneven filling of the orbitals or slight distortion can give a site a gradient or an asymmetry that the structure's symmetry forbids. Where it makes a site's atoms differ, the largest is given. An NQR line leaves out the hyperfine field of that order, which would split it.", "The remaining notes are on the crystal's structure and ground state.", "r²SCAN puts Eu's filled 4f levels too high, which narrows the gap of a compound of divalent Eu or closes it, and its volume can be 5% too small."], "caution": "Some of these results are doubtful; see the notes after them.", "values": {"sites": {"Cs": {"Vzz_1e21_V_per_m2": -4.55, "asymmetry": 0.0, "Vzz_axis": "along c", "isotope": "133Cs", "quadrupole_coupling_size_MHz": 0.378, "highest_NQR_line_MHz": 0.081}, "Ag": {"Vzz_1e21_V_per_m2": -3.51, "asymmetry": 0.94}, "Eu": {"Vzz_1e21_V_per_m2": 2.28, "asymmetry": 0.0, "isotope": "151Eu", "quadrupole_coupling_size_MHz": 49.7, "highest_NQR_line_MHz": 14.9}, "Te1": {"Vzz_1e21_V_per_m2": 1.16, "asymmetry": 0.0}, "Te2": {"Vzz_1e21_V_per_m2": 13.3, "asymmetry": 0.0}, "Te3": {"Vzz_1e21_V_per_m2": -58.4, "asymmetry": 0.07}}}, "structure": {"cell": {"a": 4.483, "c": 12.364}, "sites": [["Cs", "1a", 0, 0, 0], ["Ag", "2c", 0.5, 0, 0.2954], ["Eu", "1b", 0.5, 0.5, 0.5325], ["Te", "1a", 0, 0, 0.4518], ["Te", "1b", 0.5, 0.5, 0.159], ["Te", "2c", 0.5, 0, 0.7368]], "relaxed_in": "r²SCAN+rVV10", "starting_structure": "a calculated one, made by putting other elements into a structure from the Materials Project or the Crystallography Open Database and relaxing it with the learned potential PET-OMat"}, "ground_state": {"method": "r²SCAN+rVV10", "program": "dft", "energy_above_hull_meV_per_atom": 0, "magnetic_order": "ferromagnetic", "kind_of_order_is_decided_in_this_method": false}, "notes_on_the_results": {"notes": ["At Ag, Eu, Te1, Te2 and Te3, a coarser mesh of k-points may change the gradient by up to a quarter, or by 0.04 × 10²¹ V/m² where it is small.", "Where the asymmetry is near 1, Vzz's sign and axis say little.", "The remaining notes are on the crystal's structure and ground state.", "The magnetic order is undecided, since the lowest states are too close to rank with confidence.", "r²SCAN+rVV10 can choose the wrong magnetic order in a metal."]}, "run_times": {"this_property": ["r²SCAN+rVV10 single point with electric field gradients, 2 runs (8 atoms, spin-polarised): 2.3 min (768 k-points) and 3.1 min (1,620 k-points) on 16 vCPUs (Intel Xeon)."]}}